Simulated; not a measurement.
{"formula": "Ge3As2Te6", "space_group": "R-3m", "property": "vacancy", "of": {"defect": "Te vacancy", "charge": 0}, "method": {"name": "r²SCAN+rVV10 supercell, relaxed in a fixed cell", "program": "dft", "known_error": "In 25 pure metals the vacancy's energy was 0.3 eV from the measured one on average and up to 1.1 eV off, and five vacancies other than O's in compounds with a gap were 0.2 to 1.1 eV too low; no alloy or metallic compound was checked, and of magnetic compounds only two oxides, whose O vacancies were 0.3 and 0.9 eV too high."}, "notes": ["Only the neutral defect was calculated, though in a crystal with a gap a charged one may cost less.", "An element's sites are numbered in the order in which the structure lists them.", "The values leave out spin–orbit coupling.", "The remaining notes are on the crystal's structure and ground state.", "The ground state's two gaps alone don't show whether spin–orbit coupling has inverted the bands.", "With spin–orbit coupling a gap in r²SCAN+rVV10 is usually too narrow, unless the bands are inverted, so it needn't be nearer the real one than the gap without."], "caution": "The crystal's structure or ground state is in some doubt; see the notes after the results.", "values": {"formation_energy_with_its_atom_put_in_its_element_eV": null, "element_as": null, "change_of_net_moment_muB": null}, "structure": {"cell": {"a": 4.131, "c": 60.477}, "sites": [["Ge", "3a", 0, 0, 0], ["Ge", "6c", 0, 0, 0.2754], ["As", "6c", 0, 0, 0.4499], ["Te", "6c", 0, 0, 0.086], ["Te", "6c", 0, 0, 0.1914], ["Te", "6c", 0, 0, 0.362]], "relaxed_in": "r²SCAN+rVV10", "starting_structure": "a calculated one from the Materials Project"}, "ground_state": {"method": "r²SCAN+rVV10", "program": "dft", "energy_above_hull_meV_per_atom": 34, "magnetic_order": "none"}, "notes_on_the_results": {"notes": ["Its energy isn't settled. The crystal itself has a lower form, into which the defect lets it relax. With the atom put back, the supercell of 77 atoms relaxes to 6 meV per atom under the crystal, or 0.44 eV in all. There As has moved furthest, by 0.24 Å, and to within 0.1 Å the space group is Cm. In a supercell of 77 atoms that repeats every 10.9 Å, the calculation gave 1.23 eV for the vacancy on Te2, against trigonal Te (space group P3_121). The vacancy is set against the supercell relaxed without it, which lies 0.44 eV under the undistorted crystal. A lone vacancy's energy in this crystal may be very different, so nothing here counts as a value. A learned potential (PET-OMat) gave DFT its first guess. A further starting structure for DFT, on one of the sites, had a new bond between two of the vacancy's anions. That gave no clearly lower form.", "The remaining notes are on the crystal's structure and ground state.", "In r²SCAN+rVV10, a gap as narrow as this crystal's is often half the real one, or less."]}, "run_times": {"this_property": ["The learned potential PET-OMat, relaxations of a supercell with a vacancy (76 atoms, 3 defect positions): 72 s on 16 vCPUs (Intel Xeon).", "r²SCAN+rVV10 relaxation in a fixed cell, 10 runs (12 k-points): from 4.3 min (77 atoms, 9 steps) to 10 min (76 atoms, 18 steps) on 16 vCPUs (AMD EPYC), summing to 75 min.", "r²SCAN+rVV10 single point, 24 runs: from 91 s (76 atoms, 12 k-points) to 5.4 min (76 atoms, 12 k-points, spin-polarised) on 16 vCPUs, summing to 76 min.", "r²SCAN+rVV10 single point, 2 runs (11 atoms): 16 s (84 k-points) and 27 s (168 k-points) on 4 vCPUs (AMD EPYC).", "Together these used 41 vCPU-hours.", "Its runs, timed or not, include those on the perfect crystal, but not any shared ones behind its element's energy."]}}